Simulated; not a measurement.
{"formula": "NaNpSn2Cl8", "space_group": "P-1", "property": "effective masses", "method": {"name": "r²SCAN+rVV10 without spin–orbit coupling or phonons, as the bare bands' conductivity masses, averaged over each edge's carriers at 300 K", "program": "The DFT code and BoltzTraP2 26.3.1"}, "notes": ["A carrier's mass is the harmonic mean over directions.", "The distance to the next band is the least at one k-point, among the states within 0.1 eV of the edge.", "A density-of-states mass is that of one band with both spins which would hold as many carriers.", "The moments are held in their order, which a real crystal may have lost at 300 K. Another order, even of nearly the same energy, can halve or double a heavy mass.", "Values are capped at 50 mₑ. A heavier mass is only rough, and the interpolation's noise can make it far too light.", "In reality an actinide's 5f bands are much changed by spin–orbit coupling and by correlation, which are left out, so the figures for any edge that is made of them are only a rough guide.", "Coordinates of k are in the reciprocal axes of the conventional cell.", "The remaining notes are on the crystal's structure and ground state.", "A partly filled 5f shell has several states in r²SCAN, and a calculation can end in one that is up to 0.1 eV per atom above the lowest, with another gap and another ranking of the magnetic orders.", "The ground state's moments on neptunium are the spins alone, without the orbital moments that spin–orbit coupling brings. The real moments on neptunium, and their order, may be quite different, or they may vanish.", "r²SCAN puts the filled 5f levels of neptunium too high and the empty ones too low, so the real gap may be much wider than r²SCAN's, as it was by 1.5 to 2 eV in our tests of three dioxides.", "r²SCAN+rVV10 can choose the wrong magnetic order, or give one to a crystal that really has none."], "caution": "Some of these results are doubtful; see the notes after them.", "values": {"electron_mass_mₑ": 44, "electron_masses_by_direction_mₑ": {"at 22° from [110]": 21, "at 21° from [10−1]": "over 50", "at 4° from [1−10]": "over 50"}, "electron_density_of_states_mass_mₑ": 11, "effective_density_of_conduction_states_at_300_K_per_cm3": 9e+20, "conduction_bottom_at": "zone-boundary point k = (0.5, −0.5, 0)", "distance_to_the_next_conduction_band_of_its_spin_eV": 0.08, "distance_to_the_conduction_bottom_of_the_other_spin_eV": 0.42, "hole_mass_mₑ": 16, "hole_masses_by_direction_mₑ": {"at 21° from [110]": 7.8, "at 22° from a": 18, "at 2° from the normal to the ab plane": "over 50"}, "hole_density_of_states_mass_mₑ": 6.8, "effective_density_of_valence_states_at_300_K_per_cm3": 4.4e+20, "valence_top_at": "zone-boundary point k = (0, 0, 0.5)", "distance_to_the_next_valence_band_of_its_spin_eV": 0.08, "distance_to_the_valence_top_of_the_other_spin_eV": 1.32}, "structure": {"cell": {"a": 5.99, "b": 6.575, "c": 8.774, "alpha": 89.27, "beta": 90.73, "gamma": 90.16}, "sites": [["Na", "1a", 0, 0, 0], ["Np", "1b", 0, 0, 0.5], ["Sn", "2i", 0.4671, 0.4954, 0.2372], ["Cl", "2i", 0.2106, 0.8156, 0.7468], ["Cl", "2i", 0.2651, 0.887, 0.2611], ["Cl", "2i", 0.2496, 0.3434, 0.5483], ["Cl", "2i", 0.2687, 0.338, 0.956]], "relaxed_in": "r²SCAN+rVV10", "starting_structure": "a calculated one from the Alexandria database"}, "ground_state": {"method": "r²SCAN+rVV10", "program": "dft", "energy_above_hull_meV_per_atom": 73, "magnetic_order": "ferromagnetic", "kind_of_order_is_decided_in_this_method": false}, "notes_on_the_results": {"notes": ["Electrons, whose edge lies at the zone-boundary point k = (0.5, −0.5, 0): 20.9 mₑ at 22° from [110], 62 at 21° from [10−1] and 240 at 4° from [1−10], with a harmonic mean of 44.0. Their density-of-states mass, that of one band with both spins which would hold as many carriers as all their valleys do, is 10.9 mₑ. At the edge's own wavevector, the next band of its spin lies 0.17 eV higher. Among the states within 0.1 eV of the edge, that vertical distance falls to about 0.08 eV. The other spin's edge lies about 0.42 eV higher.", "Holes, whose edge lies at the zone-boundary point k = (0, 0, 0.5): 7.83 mₑ at 21° from [110], 17.6 at 22° from a and 160 at 2° from the normal to the ab plane, with a harmonic mean of 15.7. Their density-of-states mass, that of one band with both spins which would hold as many carriers as all their valleys do, is 6.79 mₑ. At the edge's own wavevector, the next band of its spin lies 0.21 eV lower. Among the states within 0.1 eV of the edge, that vertical distance falls to about 0.08 eV. The other spin's edge lies about 1.32 eV lower.", "HSE06 puts the conduction bottom at zone-boundary point k = (0, 0.5, 0), so the electrons' masses may differ from these.", "The gap of these bands, 1.82 eV, is well under HSE06's, 3.21, so their edges may be other states than the real ones, or have other shapes.", "The remaining notes are on the crystal's structure and ground state.", "The magnetic order is undecided, since the lowest states are too close to rank with confidence.", "The gap depends on the order: in r²SCAN+rVV10 and on the same k-points, another state, with opposed spins and no net moment, has a gap that is 0.06 eV wider."], "on_the_method": {"known_error": "We have no test on magnets or on bands as narrow as its electrons' and holes', whose masses depend strongly on the functional, and whose real carriers often hop as small polarons."}}, "run_times": {"this_property": ["r²SCAN+rVV10 single point with band energies, 6 runs (12 atoms, 144 k-points, spin-polarised): from 2.7 min (bands at 82 k-points) to 8.9 min (bands at 320 k-points) on 16 vCPUs, summing to 31 min.", "BoltzTraP2, band interpolation and Boltzmann transport (12 atoms, 9 bands, 365 irreducible k-points): 5 s on 4 vCPUs (AMD EPYC).", "Together these used 8.3 vCPU-hours."]}}